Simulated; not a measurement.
{"formula": "Mn5VCl12", "space_group": "C2/m", "property": "effective masses", "method": {"name": "r²SCAN+U+rVV10 without spin–orbit coupling or phonons, as the bare bands' conductivity masses, averaged over each edge's carriers at 300 K", "program": "The DFT code and BoltzTraP2 26.3.1"}, "notes": ["The layers lie in the ab plane.", "A carrier's mass is the harmonic mean over directions.", "The distance to the next band is the least at one k-point, among the states within 0.1 eV of the edge.", "A density-of-states mass is that of one band with both spins which would hold as many carriers.", "The moments are held in their order, which a real crystal may have lost at 300 K. Another order, even of nearly the same energy, can halve or double a heavy mass.", "Values are capped at 50 mₑ. A heavier mass is only rough, and the interpolation's noise can make it far too light.", "The calculated cell is nearly 3 copies of a smaller one. That folds the bands, so the next band can be the same one, brought from another wavevector.", "These masses can depend strongly on the U, and with the same U two codes differed by a quarter in one of our tests. Real carriers in such a crystal may hop as small polarons, which are left out.", "The remaining notes are on the crystal's structure and ground state.", "In our tests on five chlorides and bromides, the gap in r²SCAN with a U was up to 1.5 eV too narrow.", "r²SCAN+U+rVV10 can choose the wrong magnetic order, or give one to a crystal that really has none."], "caution": "Some of these results are doubtful; see the notes after them.", "structure": {"cell": {"a": 6.357, "b": 11.011, "c": 11.826, "beta": 100.32}, "sites": [["Mn", "2a", 0, 0, 0], ["Mn", "4g", 0, 0.3333, 0], ["Mn", "4h", 0, 0.1667, 0.5], ["V", "2d", 0, 0.5, 0.5], ["Cl", "4i", 0.2113, 0, 0.619], ["Cl", "4i", 0.3733, 0, 0.1202], ["Cl", "8j", 0.2038, 0.3358, 0.619], ["Cl", "8j", 0.1265, 0.1667, 0.8795]], "relaxed_in": "r²SCAN+U+rVV10 (U = 1.7 eV on Mn and 1 eV on V)", "starting_structure": "a guess, made by putting other elements into another crystal's structure, and relaxing or resizing it with learned potentials"}, "values": {"electron_mass_mₑ": 1.7, "electron_masses_by_direction_mₑ": {"along b": 1.2, "along a": 1.2, "normal to the ab plane": "over 50"}, "electron_mass_within_layers_mₑ": 1.2, "electron_density_of_states_mass_mₑ": 4.1, "effective_density_of_conduction_states_at_300_K_per_cm3": 2e+20, "distance_to_the_next_conduction_band_of_its_spin_eV": 0.05, "distance_to_the_conduction_bottom_of_the_other_spin_eV": 0.39, "hole_mass_mₑ": 31, "hole_masses_by_direction_mₑ": {"along a": 21, "along b": 21, "normal to the ab plane": "over 50"}, "hole_mass_within_layers_mₑ": 21, "hole_density_of_states_mass_mₑ": 19, "effective_density_of_valence_states_at_300_K_per_cm3": 2.1e+21, "distance_to_the_next_valence_band_of_its_spin_eV": 0.0, "distance_to_the_valence_top_of_the_other_spin_eV": 1.14}, "ground_state": {"method": "r²SCAN+U+rVV10", "program": "dft", "energy_above_hull_meV_per_atom": 0, "magnetic_order": "ferrimagnetic", "kind_of_order_is_decided_in_this_method": false}, "notes_on_the_results": {"notes": ["Electrons: 1.16 mₑ along b, 1.18 along a and over 790 normal to the ab plane, with a harmonic mean of 1.75. Within the layers the mass runs from 1.16 mₑ along b to 1.18 along a, with a harmonic mean of 1.17. Their density-of-states mass, that of one band with both spins which would hold as many carriers as all their valleys do, is 4.05 mₑ. At the edge's own wavevector, the next band of its spin lies 0.54 eV higher. Among the states within 0.1 eV of the edge, that vertical distance falls to about 0.05 eV. The other spin's edge lies about 0.39 eV higher.", "Holes: 21.0 mₑ along a, 21.1 along b and 1600 normal to the ab plane, with a harmonic mean of 31.4. Within the layers the mass runs from 21.0 mₑ along a to 21.1 along b, with a harmonic mean of 21.0. Their density-of-states mass, that of one band with both spins which would hold as many carriers as all their valleys do, is 19.0 mₑ. At the edge's own wavevector, the next band of its spin lies 0.02 eV lower. Among the states within 0.1 eV of the edge, that vertical distance falls to zero. The other spin's edge lies about 1.14 eV lower.", "The remaining notes are on the crystal's structure and ground state.", "The magnetic order is undecided, since the lowest states are too close to rank with confidence."], "on_the_method": {"known_error": "We have no test on magnets or on bands as narrow as its holes', whose masses depend strongly on the functional and the U, and whose real carriers often hop as small polarons."}}, "run_times": {"this_property": ["r²SCAN+U+rVV10 single point with band energies, 6 runs (18 atoms, 96 k-points, spin-polarised): from 38 s (bands at 47 k-points) to 2.5 min (bands at 320 k-points) on 16 vCPUs (Intel Xeon), summing to 7.9 min.", "BoltzTraP2, band interpolation and Boltzmann transport (18 atoms, 9 bands, 822 irreducible k-points): 28 s on 4 vCPUs (AMD EPYC).", "Together these used 2.1 vCPU-hours."]}}